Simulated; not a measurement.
{"formula": "Pu2Br3Cl", "space_group": "C2/m", "property": "magnetic ground state among collinear orders", "method": {"name": "r²SCAN+rVV10", "program": "dft", "known_error": "On compounds of Ce, Yb and the actinides in our tests, it told rightly whether a magnet has a net moment or is an antiferromagnet in 29 of 41, and gave moments to 30 of 43 that have no magnetic order."}, "notes": ["The moments are spins alone, and a site's is that within a sphere whose radius is about 0.4 of its atom's shortest bond.", "A label such as Pu1 counts that element's sites, in the structure's order.", "The values with spin–orbit coupling rest on a further run, with no atom moved and the spins started along c. All the others leave it out. A small change in an actinide's spin doesn't show that the coupling matters little.", "The polarisation is averaged over about 0.1 eV.", "A partly filled 5f shell has several states in r²SCAN, and a calculation can end in one that is up to 0.1 eV per atom above the lowest, with another gap and another ranking of the magnetic orders. In our tests, r²SCAN's volumes for metals with moments on plutonium ran from 6% too small to 10% too large. In our tests, r²SCAN put plutonium's dihalides, Pu₂Cl₅ and Pu₂Br₅ 50 to 150 meV per atom below mixtures of the metal and the trihalide. That is doubtful, since a study of the phase diagram of Pu and PuCl₃ found no lower chloride (Los Alamos report LADC-5728).", "The moments on plutonium are the spins alone, without the orbital moment, which opposes the spin and is usually as large or larger. The real moments on plutonium, and their order, may be quite different, and in many such metals they vanish. With five 5f electrons plutonium's real moment is about 1 μB at most, and with six it is zero, so a larger spin here doesn't mean a larger real moment.", "Without a U, r²SCAN+rVV10 can turn an insulating oxide or halide with moments into a metal.", "r²SCAN+rVV10 can give a metal moments that are too large, or that the real one lacks, and can choose the wrong order."], "caution": "Some of these results are doubtful; see the notes after them.", "structure": {"cell": {"a": 16.781, "b": 4.514, "c": 11.106, "beta": 115.17}, "sites": [["Pu", "4i", 0.111, 0, 0.4214], ["Pu", "4i", 0.3559, 0, 0.1664], ["Br", "4i", 0.1581, 0, 0.0213], ["Br", "4i", 0.2824, 0, 0.3887], ["Br", "4i", 0.4475, 0, 0.7771], ["Cl", "4i", 0.0752, 0, 0.6581]], "relaxed_in": "r²SCAN+rVV10", "starting_structure": "a calculated one from the Alexandria database"}, "values": {"magnetic_order": "ferromagnetic", "kind_of_order_is_decided_in_this_method": true, "net_moment_μB_per_formula_unit": 12.0, "magnetisation_T": 0.73, "site_moments_μB": {"Pu1": 5.43, "Pu2": 5.44}, "spin_polarisation_at_fermi_level_percent": 100, "whole_band_gap_of_the_insulating_spin_eV": 5.26, "with_spin_orbit": {"sizes_of_spin_moments_μB": {"Pu": 5.24}, "net_spin_moment_μB_per_formula_unit": 11.73}, "without_it_on_the_same_k_points": {"sizes_of_spin_moments_μB": {"Pu": 5.43}, "net_spin_moment_μB_per_formula_unit": 12.0}, "list_of_orders": [{"order": "parallel spins", "energy_meV_per_magnetic_atom": 0}, {"order": "spins opposed in none of the Pu2–Pu2 pairs at 4.50 Å, none of the Pu1–Pu2 pairs at 4.60 Å, none of the Pu1–Pu1 pairs at 4.74 Å, all at 4.79 Å and all of the Pu1–Pu2 pairs at 5.90 Å", "energy_meV_per_magnetic_atom": 5.2}, {"order": "spins opposed in none of the Pu2–Pu2 pairs at 4.50 Å, none of the Pu1–Pu2 pairs at 4.60 Å, all of the Pu1–Pu1 pairs at 4.74 Å, none at 4.79 Å and all of the Pu1–Pu2 pairs at 5.90 Å", "energy_meV_per_magnetic_atom": 6.5}]}, "ground_state": {"method": "r²SCAN+rVV10", "program": "dft", "energy_above_hull_meV_per_atom": 32}, "notes_on_the_results": {"notes": ["By their coarse meshes of k-points, the list's energies can be several meV off.", "The pairs that Br bridges at over 140° are Pu–Br–Pu at 5.90 Å (142°).", "This is the lowest state found from 29 collinear starts. The list's distances and energies, per Pu, are from rougher runs with fewer k-points, on the structure relaxed from parallel spins. With the full k-points, and relaxed only where that promised a gain, the best other state lies 5.1 meV per Pu higher. The list leaves out further states, from +7.7 up.", "It is a half-metal, with its gap in the minority spin. DFT can miss strong correlation in the 5f bands of plutonium, so the real states at the Fermi level may be quite different.", "Spin–orbit coupling takes the ground state's density of states at the Fermi level from 0.12 to 0.56 per eV per atom. So large a change may come from a sharp peak, and is then unreliable."]}}